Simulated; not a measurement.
{"material": "amorphous MgSnO₃ on Ge", "family": "amorphous insulators on silicon, germanium and other cubic channels", "design": {"channel": "Ge", "host": "Sn", "guest": "Mg", "share": 0.5, "nitrogen": 0}, "what": "one cell of amorphous MgSnO₃", "formula": "Mg24Sn24O72", "method": "Quenched from the melt with the learned potential PET-MAD, which also gave the vibrations, and relaxed with its cell in r²SCAN (our DFT code). The gap with vibrations is from one snapshot, so its difference from the gap at rest is noisy. A gap is at Γ. It passes over one filled level for every 20 anions, and up to as many empty ones that are spread over fewer than ten atoms. The optical permittivity is from r²SCAN in VASP.", "check_against_measurements": {"summary": "This method failed its check, against internal photoemission from one group on 12 channels and photoemission from seven groups on silicon. Between channels, a change in the insulator's conduction edge over the channel's valence edge was 0.68 eV off (root mean square), where 0.5 was allowed and predicting no change gives 0.70. A change of insulator was 0.69 eV off for electrons, against 0.64, and 0.87 for holes, against 0.92. Without silica, both were about twice as far off as predicting no change. Against internal photoemission, the conduction edges of insulators other than silica lay 0.5 eV too low on silicon, on average, and 0.5 eV too high on germanium. Barriers for holes were 0.7 eV too high on average, and Al₂O₃'s and HfO₂'s on silicon 0.9 to 2.3 eV too high. Nine of the alloy channels weren't compared, SiGe among them. The channel's gap, which the barrier for electrons subtracts, is unchecked, as are the density, the permittivity and the bonds.", "properties": {}}, "caveats": ["By our own rule, a cell is partly crystallised if its cations' strongest Bragg peak is over half a perfect crystal's. Glassy ones have 0.15 to 0.4 of it, and some lie between.", "The hybrid's gaps of these glasses can miss those of real films by about 2 eV either way. Silica's is 9.9 eV against a measured 8.9 (Afanas'ev and Stesmans, 2000)."], "quench_ps": 14.4, "partly_crystallised": false, "density_g_cm3": 4.966, "optical_permittivity_zz": 3.526, "gap_ev": {"r2scan": 2.123, "hse06": 3.168, "dielectric_dependent_pbe0": 4.224, "dielectric_dependent_pbe0_with_vibrations": 3.949}, "cations": {"Mg": {"anions_around": 4.708, "median_bond_angstrom": 2.029}, "Sn": {"anions_around": 5.583, "median_bond_angstrom": 2.049}}, "largest_force_left_ev_angstrom": 0.032, "structure_from_learned_potential": {"lattice_angstrom": [[11.626, 0.0, 0.0], [0.0, 11.626, 0.0], [0.0, 0.0, 11.626]], "sites_fractional": [["O", 0.1622, 0.5318, 0.8734], ["O", 0.5689, 0.4232, 0.7477], ["O", 0.2082, 0.1603, 0.5844], ["O", 0.5963, 0.6483, 0.7016], ["O", 0.9732, 0.3605, 0.8718], ["Mg", 0.5133, 0.6565, 0.4137], ["Mg", 0.148, 0.0228, 0.1393], ["O", 0.1666, 0.3049, 0.0196], ["O", 0.3968, 0.8802, 0.3519], ["Sn", 0.2893, 0.2859, 0.5001], ["O", 0.1944, 0.9671, 0.3003], ["O", 0.7721, 0.0333, 0.8178], ["Mg", 0.6458, 0.8059, 0.7344], ["O", 0.7464, 0.2852, 0.8228], ["Mg", 0.6448, 0.5078, 0.6256], ["O", 0.8287, 0.102, 0.2884], ["Mg", 0.7655, 0.8827, 0.4857], ["O", 0.4555, 0.2847, 0.4563], ["O", 0.8088, 0.4773, 0.6086], ["Mg", 0.9206, 0.1221, 0.147], ["Mg", 0.4361, 0.8688, 0.8361], ["Sn", 0.9813, 0.7351, 0.4299], ["Mg", 0.2446, 0.8085, 0.3382], ["Sn", 0.5718, 0.2644, 0.8096], ["Mg", 0.3021, 0.0424, 0.6659], ["O", 0.9817, 0.55, 0.4325], ["O", 0.3774, 0.4864, 0.8693], ["O", 0.1494, 0.4226, 0.222], ["Mg", 0.8635, 0.6244, 0.0013], ["O", 0.2018, 0.7868, 0.0174], ["Sn", 0.0399, 0.1983, 0.6125], ["O", 0.7487, 0.7237, 0.0954], ["O", 0.3058, 0.9797, 0.8268], ["Sn", 0.8657, 0.8678, 0.1445], ["O", 0.4406, 0.7128, 0.9048], ["Mg", 0.926, 0.0193, 0.887], ["Sn", 0.4406, 0.8674, 0.536], ["O", 0.4168, 0.052, 0.5183], ["O", 0.5919, 0.8215, 0.4619], ["O", 0.2698, 0.8966, 0.5843], ["Mg", 0.7453, 0.1079, 0.6739], ["Mg", 0.5636, 0.8876, 0.3041], ["Sn", 0.5168, 0.5731, 0.828], ["Sn", 0.7255, 0.7007, 0.2665], ["O", 0.9595, 0.7396, 0.2517], ["Sn", 0.3496, 0.0499, 0.3203], ["O", 0.5807, 0.0461, 0.0942], ["O", 0.8359, 0.6541, 0.8391], ["O", 0.7172, 0.0581, 0.5069], ["O", 0.3631, 0.5695, 0.0873], ["Sn", 0.6647, 0.0075, 0.9477], ["O", 0.3454, 0.3941, 0.6261], ["Sn", 0.8279, 0.1919, 0.4313], ["Mg", 0.2844, 0.643, 0.9315], ["Sn", 0.2064, 0.7404, 0.6199], ["O", 0.0024, 0.1574, 0.4493], ["O", 0.0772, 0.1707, 0.202], ["O", 0.801, 0.6964, 0.4314], ["O", 0.607, 0.8526, 0.9072], ["O", 0.5344, 0.1057, 0.8743], ["Sn", 0.1673, 0.8917, 0.8804], ["Mg", 0.0255, 0.0161, 0.3503], ["O", 0.3188, 0.1081, 0.1435], ["Sn", 0.2468, 0.4325, 0.7652], ["O", 0.0212, 0.1217, 0.7635], ["O", 0.1533, 0.7298, 0.4523], ["O", 0.8139, 0.4496, 0.0474], ["O", 0.6266, 0.5194, 0.4541], ["O", 0.187, 0.4179, 0.4529], ["O", 0.0084, 0.8867, 0.8073], ["Sn", 0.8083, 0.5136, 0.4438], ["O", 0.7877, 0.5419, 0.2701], ["O", 0.0396, 0.3666, 0.6432], ["O", 0.9591, 0.7884, 0.0233], ["Sn", 0.099, 0.2043, 0.8976], ["Mg", 0.5327, 0.4001, 0.3625], ["O", 0.7406, 0.8756, 0.2742], ["O", 0.5315, 0.067, 0.3213], ["Mg", 0.3167, 0.5319, 0.516], ["O", 0.0154, 0.6972, 0.6186], ["O", 0.5878, 0.4119, 0.2003], ["O", 0.3805, 0.6977, 0.529], ["O", 0.5574, 0.7141, 0.2517], ["O", 0.5897, 0.5504, 0.9843], ["Mg", 0.5835, 0.7214, 0.023], ["Mg", 0.0776, 0.4476, 0.9831], ["O", 0.2067, 0.6771, 0.2353], ["Sn", 0.0797, 0.7099, 0.1199], ["Mg", 0.0641, 0.5163, 0.5779], ["Mg", 0.4521, 0.1378, 0.0291], ["Mg", 0.6705, 0.1176, 0.2213], ["O", 0.1178, 0.0354, 0.9682], ["O", 0.3656, 0.3614, 0.1794], ["O", 0.7669, 0.2367, 0.1176], ["Sn", 0.2185, 0.2618, 0.1806], ["Mg", 0.8789, 0.3651, 0.7133], ["O", 0.8702, 0.3575, 0.3501], ["O", 0.9405, 0.8986, 0.448], ["Sn", 0.2892, 0.5227, 0.2342], ["O", 0.8136, 0.9935, 0.0402], ["O", 0.9945, 0.968, 0.1873], ["O", 0.223, 0.2651, 0.7956], ["O", 0.0119, 0.5666, 0.0706], ["O", 0.2099, 0.5682, 0.6405], ["Mg", 0.0466, 0.4107, 0.3517], ["Sn", 0.9109, 0.7621, 0.7398], ["O", 0.9438, 0.1681, 0.9825], ["O", 0.4007, 0.5255, 0.3651], ["O", 0.5036, 0.2963, 0.9731], ["Sn", 0.8382, 0.3022, 0.9634], ["O", 0.6679, 0.2574, 0.3835], ["O", 0.8561, 0.2222, 0.607], ["Sn", 0.5618, 0.1496, 0.4849], ["Sn", 0.7573, 0.3889, 0.1994], ["Sn", 0.4775, 0.4397, 0.062], ["O", 0.5075, 0.8906, 0.689], ["O", 0.2692, 0.2022, 0.3472], ["O", 0.5958, 0.1908, 0.6539], ["O", 0.2288, 0.7565, 0.7887], ["O", 0.7877, 0.8384, 0.653]]}, "structure_after_r2scan": {"lattice_angstrom": [[11.459, -0.039, -0.217], [-0.039, 11.738, 0.569], [-0.217, 0.569, 11.428]], "sites_fractional": [["O", 0.1546, 0.5196, 0.8578], ["O", 0.5759, 0.4146, 0.7507], ["O", 0.2202, 0.1673, 0.5963], ["O", 0.6102, 0.6445, 0.7006], ["O", 0.9434, 0.3906, 0.8717], ["Mg", 0.5309, 0.6567, 0.4158], ["Mg", 0.1506, 0.0339, 0.1537], ["O", 0.1494, 0.3127, 0.0218], ["O", 0.4101, 0.8886, 0.343], ["Sn", 0.3023, 0.2941, 0.4997], ["O", 0.2022, 0.9707, 0.3165], ["O", 0.7316, 0.9699, 0.831], ["Mg", 0.6857, 0.7827, 0.7553], ["O", 0.746, 0.25, 0.8351], ["Mg", 0.6725, 0.5099, 0.6401], ["O", 0.8291, 0.0989, 0.3031], ["Mg", 0.7746, 0.8881, 0.4619], ["O", 0.4689, 0.3005, 0.4624], ["O", 0.8378, 0.4746, 0.6221], ["Mg", 0.9214, 0.1346, 0.1631], ["Mg", 0.4264, 0.8516, 0.8157], ["Sn", 0.9892, 0.7309, 0.4349], ["Mg", 0.2567, 0.8084, 0.347], ["Sn", 0.5708, 0.2459, 0.8088], ["Mg", 0.311, 0.0317, 0.6548], ["O", 0.9943, 0.5468, 0.4414], ["O", 0.3742, 0.4656, 0.8783], ["O", 0.145, 0.442, 0.1976], ["Mg", 0.8441, 0.6217, 0.9883], ["O", 0.2155, 0.7616, 0.994], ["Sn", 0.0494, 0.2046, 0.6171], ["O", 0.7813, 0.738, 0.0891], ["O", 0.2914, 0.9535, 0.8131], ["Sn", 0.8832, 0.8776, 0.1386], ["O", 0.3676, 0.6924, 0.7875], ["Mg", 0.8811, 0.0456, 0.8791], ["Sn", 0.4663, 0.8599, 0.5309], ["O", 0.4265, 0.049, 0.5087], ["O", 0.6064, 0.8197, 0.4452], ["O", 0.3057, 0.8809, 0.5955], ["Mg", 0.6786, 0.0083, 0.6711], ["Mg", 0.5642, 0.8828, 0.2697], ["Sn", 0.4984, 0.5631, 0.8007], ["Sn", 0.741, 0.7021, 0.2566], ["O", 0.9752, 0.7409, 0.2483], ["Sn", 0.3584, 0.0586, 0.3267], ["O", 0.5597, 0.0035, 0.1208], ["O", 0.8304, 0.7098, 0.8352], ["O", 0.7141, 0.0665, 0.5057], ["O", 0.3769, 0.5824, 0.0803], ["Sn", 0.632, 0.9661, 0.9687], ["O", 0.345, 0.3965, 0.6281], ["Sn", 0.8388, 0.192, 0.4349], ["Mg", 0.2708, 0.6218, 0.9222], ["Sn", 0.2324, 0.7304, 0.6405], ["O", 0.0096, 0.135, 0.4703], ["O", 0.0779, 0.1764, 0.2194], ["O", 0.8088, 0.6868, 0.4231], ["O", 0.542, 0.8218, 0.9484], ["O", 0.5214, 0.0913, 0.8922], ["Sn", 0.1429, 0.896, 0.8872], ["Mg", 0.0372, 0.0156, 0.3641], ["O", 0.3146, 0.123, 0.1509], ["Sn", 0.2325, 0.4147, 0.7588], ["O", 0.9933, 0.1662, 0.7783], ["O", 0.1619, 0.7401, 0.4698], ["O", 0.8066, 0.4507, 0.0541], ["O", 0.6413, 0.5186, 0.467], ["O", 0.2172, 0.4282, 0.416], ["O", 0.9872, 0.9406, 0.8013], ["Sn", 0.8207, 0.5053, 0.4465], ["O", 0.7803, 0.5357, 0.2708], ["O", 0.0774, 0.3677, 0.6548], ["O", 0.0078, 0.8418, 0.0235], ["Sn", 0.1031, 0.1968, 0.9146], ["Mg", 0.5462, 0.4185, 0.3639], ["O", 0.7493, 0.8757, 0.2649], ["O", 0.5353, 0.1044, 0.3126], ["Mg", 0.3119, 0.5415, 0.5074], ["O", 0.9718, 0.6874, 0.6117], ["O", 0.5833, 0.4241, 0.1917], ["O", 0.3993, 0.6936, 0.5231], ["O", 0.5671, 0.7118, 0.2352], ["O", 0.5708, 0.5633, 0.9646], ["Mg", 0.524, 0.6869, 0.0656], ["Mg", 0.0603, 0.4566, 0.9816], ["O", 0.2189, 0.6791, 0.2419], ["Sn", 0.0909, 0.7108, 0.1155], ["Mg", 0.023, 0.5289, 0.6244], ["Mg", 0.4465, 0.1288, 0.041], ["Mg", 0.6796, 0.0948, 0.2107], ["O", 0.1465, 0.0383, 0.9808], ["O", 0.3611, 0.3703, 0.1743], ["O", 0.7611, 0.2364, 0.1266], ["Sn", 0.2137, 0.274, 0.1869], ["Mg", 0.8793, 0.3313, 0.7261], ["O", 0.8943, 0.3564, 0.3445], ["O", 0.9485, 0.8911, 0.4462], ["Sn", 0.2982, 0.5235, 0.2341], ["O", 0.79, 0.0052, 0.0477], ["O", 0.9941, 0.9839, 0.1984], ["O", 0.2379, 0.2497, 0.82], ["O", 0.0058, 0.5912, 0.0449], ["O", 0.2016, 0.565, 0.6341], ["Mg", 0.056, 0.4346, 0.3435], ["Sn", 0.9338, 0.7994, 0.724], ["O", 0.9408, 0.1727, 0.9925], ["O", 0.4176, 0.5367, 0.3619], ["O", 0.517, 0.2831, 0.9809], ["Sn", 0.828, 0.3087, 0.9725], ["O", 0.685, 0.2876, 0.3807], ["O", 0.8731, 0.2487, 0.5888], ["Sn", 0.5683, 0.1632, 0.4763], ["Sn", 0.7514, 0.38, 0.2136], ["Sn", 0.4731, 0.4296, 0.0458], ["O", 0.5431, 0.8886, 0.6881], ["O", 0.2781, 0.2082, 0.3549], ["O", 0.5842, 0.1658, 0.6603], ["O", 0.1206, 0.7778, 0.7589], ["O", 0.7887, 0.8673, 0.6385]]}, "run_times": ["r²SCAN and HSE06 on the channel's crystal in our DFT code (8 atoms): 44 s on 16 vCPUs (Intel Xeon).", "melt, quench and vibrations of the glass with PET-MAD, 6 runs (120 atoms): 2,056 to 3,907 s each on 4 vCPUs (AMD EPYC).", "r²SCAN relaxation of the glass in our DFT code, 6 runs (120 atoms): 142 to 683 s each on 16 vCPUs (AMD EPYC, Intel Xeon).", "levels of the glass in our DFT code, once with HSE06 and twice with dielectric-dependent PBE0, 6 runs (120 atoms): 348 to 706 s each on 16 vCPUs (AMD EPYC, Intel Xeon).", "melt and quench of the insulator on the channel with PET-MAD, 10 runs (249 atoms): 599 to 1,864 s each on 16 vCPUs (AMD EPYC, Intel Xeon).", "r²SCAN relaxation of the stack in our DFT code, 10 runs (249 atoms): 312 to 778 s each on 16 vCPUs (AMD EPYC, Intel Xeon)."]}